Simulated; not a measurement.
{"material": "P6₄22 TaSi₂(0001) on Im-3m Cr(111)", "family": "joints between two conductors", "design": {"substrate": "Cr", "film": "TaSi2", "fit": 1}, "method": "One abrupt interface between two stoichiometric slabs in vacuum, at 0 K, with the film strained to the substrate. Indices are on the axes of each space group's standard setting. Each crystal was relaxed beforehand in r²SCAN+rVV10 in VASP. The learned potential PET-MAD ranked its faces and endings, and with D3 chose the arrangement, and but for magnetic metals and some other magnets set the film's thinning and inner displacements and each slab's far face, which DFT holds as they are. r²SCAN+rVV10 in our DFT code (PAW, 480 eV, dipole correction) relaxed up to 6 Å on each side of the interface, and the same atoms of each slab alone, for up to three pairs of endings. The values are those of the pair with the highest work of separation less the cost of its two cuts, which is the potential's less what the bare slabs gain in DFT.", "check_against_measurements": {"summary": "The works were compared with published values for 30 pairs. The 6 pairs of solid elements, whose values rest on estimated surface energies, were 0.27 J/m² off (root mean square), but the 24 of a metal on a carbide, nitride or boride, mostly measured as liquid drops and then raised by 28% (the median by which the solid metals' calculated surface energies exceed their liquids' measured surface tensions), were 1.3 J/m² too high on average, and their differences hardly beat predicting none (1.15 against 1.26 J/m²). The work functions of 41 faces, nearly all of elements, were 0.31 eV off, and 0.11 eV too low on average. Works between other compounds, and the distance, are unchecked. About a fifth of the library was added after this comparison: most of its magnets, ordered alloys and semimetals, every crystal of over 24 atoms, and those with Pr, Nd or a noble gas.", "properties": {"work of separation": {"bar": "missed, with an error in a change of 1.18 J/m², against a bar of 0.45 and 1.44 for predicting no change", "least_change_taken_as_resolved": "1.45 J/m²"}, "contact potential": {"bar": "missed, with an error in a change of 0.41 eV, against a bar of 0.30 and 0.82 for predicting no change", "least_change_taken_as_resolved": "0.45 eV"}}}, "warnings": ["r²SCAN makes chromium's moments several times too large, and its real order is a spin-density wave, so these values needn't be real chromium's.", "Chromium's calculated lattice constant is 2.3% over the measured one, so the strains aren't real chromium's.", "Nothing tests how far the two crystals would react in time, or whether this interface could be grown. Other faces, endings or oxygen contents can give very different values."], "caution": "Some of these results are doubtful; see the notes after them.", "substrate": {"formula": "Cr", "space_group": "Im-3m", "lattice_lengths_A": [2.951, 2.951, 2.951], "face": "(111)", "cells_in_the_ending": 1, "outer_planes_before_relaxing": "Cr, Cr at 0.9 Å, Cr at 1.7 Å, Cr at 2.6 Å", "space_group_note": "The group is that without the spins. The cell was relaxed in a magnetic order of lower symmetry.", "bare_work_function_eV": 3.77}, "film": {"formula": "TaSi2", "space_group": "P6_422", "lattice_lengths_A": [4.767, 4.767, 6.553], "face": "(0001)", "cells_in_the_ending": 1, "outer_planes_before_relaxing": "TaSi₂, TaSi₂ at 2.2 Å", "on_the_relaxed_bare_face": "each element's outermost atom lies at a depth of 0.0 Å for Si and 0.2 Å for Ta", "note": "The lattice lengths are the unstrained crystal's, and the bare levels the strained film's.", "bare_work_function_eV": 4.36}, "fit": "3 cells of TaSi₂(0001) on 4 of Cr(111), with [01-10] along [10-1], in 60.3 Å² and 110 atoms; the film is strained by +1.1% and +1.1% in the plane and −0.2% along its normal", "values": {"work_of_separation_J_per_m2": 4.04, "shortest_distance_across_A": 2.36, "contact_potential_eV": 0.6}, "standard_errors": {}, "definitions": {"work_of_separation_J_per_m2": "The energy to part the interface into two relaxed slabs, with the film still strained.", "shortest_distance_across_A": "The shortest distance between an atom of the substrate and one of the film.", "contact_potential_eV": "The film's work function less the substrate's, on the bare faces that join."}, "search": ["the learned potential PET-MAD, with D3's dispersion, relaxed 32 placings, and has a work of separation of 4.88 J/m² for this one", "Cr ends, before relaxing and in one cell of its face, in Cr, Cr at 0.9 Å, Cr at 1.7 Å, Cr at 2.6 Å", "TaSi₂ ends, before relaxing and in one cell of its face, in TaSi₂, TaSi₂ at 2.2 Å", "TaSi₂ is chiral, and the search may have laid it in either hand", "the potential has no spin, and was given V in place of Cr", "in the search, magnetic Cr kept its bulk's structure throughout"], "other_endings": [], "bonding": "shortest distance across 2.36 Å (Si–Cr, the film's atom first); contacts within 1.17 times their covalent radii and 0.7 Å of both atoms' shortest: Si–Cr 36.5 per nm² at 2.36–2.86 Å, Ta–Cr 16.6 per nm² at 2.43–3.21 Å", "magnetism": ["bulk Cr is antiferromagnetic, with 2.7 µB on Cr, which came lowest from 3 collinear starts in VASP's r²SCAN before it was relaxed, by 293 meV for each magnetic atom; longer and non-collinear orders weren't tried, and the real crystal's may differ", "in our DFT code's spheres, which differ from VASP's, its magnetic atoms nearest the interface have 2.0 to 2.6 µB on Cr, against 3.0 to 3.2 µB on Cr at the bare face; inside the slab they have 2.5 µB on Cr", "Cr's cells are counted as magnetic ones, and its slab's moments needn't cancel", "with spins started as in the bulk, the joined cell has −3.2 µB, and its parts −2.3"], "moments_of_the_structures_atoms_bohr_magnetons": [-3.31, 3.0, -2.59, 2.59, -2.48, 2.49, -2.46, 2.48, -2.4, 2.45, -2.44, 2.33, -2.26, 2.16, -3.31, 3.0, -2.59, 2.59, -2.49, 2.49, -2.49, 2.44, -2.41, 2.53, -2.22, 2.35, -2.63, 2.02, -3.31, 3.0, -2.59, 2.59, -2.49, 2.5, -2.48, 2.47, -2.41, 2.46, -2.28, 2.67, -2.22, 2.21, -3.31, 3.0, -2.59, 2.59, -2.49, 2.5, -2.48, 2.48, -2.49, 2.47, -2.33, 2.55, -2.2, 2.16, -0.11, -0.03, -0.03, -0.01, -0.0, -0.0, -0.0, -0.0, -0.0, -0.0, -0.0, 0.0, -0.06, 0.01, 0.01, -0.27, -0.01, -0.03, -0.11, -0.03, -0.03, -0.01, -0.0, -0.0, -0.0, -0.0, 0.0, -0.01, 0.0, 0.0, -0.01, -0.01, 0.0, 0.0, -0.0, -0.01, -0.11, -0.03, -0.03, -0.01, -0.0, -0.0, -0.01, -0.0, -0.0, -0.01, 0.0, 0.0, 0.02, 0.01, -0.01, -0.08, -0.03, -0.01], "structure": {"cell_A": [[8.346, 0.0, 0.0], [-4.173, 7.228, 0.0], [0.0, 0.0, 38.4]], "symbols": "Cr Cr Cr Cr Cr Cr Cr Cr Cr Cr Cr Cr Cr Cr Cr Cr Cr Cr Cr Cr Cr Cr Cr Cr Cr Cr Cr Cr Cr Cr Cr Cr Cr Cr Cr Cr Cr Cr Cr Cr Cr Cr Cr Cr Cr Cr Cr Cr Cr Cr Cr Cr Cr Cr Cr Cr Ta Si Si Ta Si Si Ta Si Si Ta Si Si Ta Si Si Ta Si Si Ta Si Si Ta Si Si Ta Si Si Ta Si Si Ta Si Si Ta Si Si Ta Si Si Ta Si Si Ta Si Si Ta Si Si Ta Si Si Ta Si Si", "substrate_atoms": 56, "positions_from_the_learned_potential_A": [[2.09, 1.2, 7.3], [-0.0, 0.0, 8.15], [-0.0, 2.41, 9.0], [2.09, 1.2, 9.86], [-0.0, 0.0, 10.71], [0.0, 2.41, 11.56], [2.09, 1.2, 12.41], [-0.0, 0.0, 13.26], [0.0, 2.41, 14.12], [2.09, 1.2, 14.97], [-0.0, 0.0, 15.82], [0.0, 2.41, 16.67], [2.09, 1.2, 17.52], [0.0, 0.0, 18.37], [0.0, 4.82, 7.3], [-2.09, 3.61, 8.15], [-2.09, 6.02, 9.0], [-0.0, 4.82, 9.86], [-2.09, 3.61, 10.71], [-2.09, 6.02, 11.56], [-0.0, 4.82, 12.41], [-2.09, 3.61, 13.26], [-2.09, 6.02, 14.12], [0.0, 4.82, 14.97], [-2.09, 3.61, 15.82], [-2.09, 6.02, 16.67], [0.0, 4.82, 17.52], [-2.09, 3.61, 18.37], [6.26, 1.2, 7.3], [4.17, 0.0, 8.15], [4.17, 2.41, 9.0], [6.26, 1.2, 9.86], [4.17, 0.0, 10.71], [4.17, 2.41, 11.56], [6.26, 1.2, 12.41], [4.17, 0.0, 13.26], [4.17, 2.41, 14.12], [6.26, 1.2, 14.97], [4.17, 0.0, 15.82], [4.17, 2.41, 16.67], [6.26, 1.2, 17.52], [4.17, 0.0, 18.37], [4.17, 4.82, 7.3], [2.09, 3.61, 8.15], [2.09, 6.02, 9.0], [4.17, 4.82, 9.86], [2.09, 3.61, 10.71], [2.09, 6.02, 11.56], [4.17, 4.82, 12.41], [2.09, 3.61, 13.26], [2.09, 6.02, 14.12], [4.17, 4.82, 14.97], [2.09, 3.61, 15.82], [2.09, 6.02, 16.67], [4.17, 4.82, 17.52], [2.09, 3.61, 18.37], [4.66, 5.09, 30.98], [6.1, 2.71, 31.09], [7.38, 0.25, 31.1], [0.48, 0.27, 28.91], [3.23, 5.03, 28.9], [-2.26, 5.15, 28.9], [2.57, 6.29, 26.75], [3.9, 3.89, 26.74], [-2.94, 6.29, 26.75], [4.61, 5.1, 24.58], [6.05, 2.62, 24.57], [7.39, 0.32, 24.53], [0.49, 0.29, 22.38], [3.27, 5.11, 22.18], [-2.35, 5.23, 22.52], [2.23, 6.11, 19.83], [4.04, 3.88, 19.97], [-2.15, 6.05, 19.08], [4.66, 0.27, 30.98], [1.93, 5.12, 31.09], [3.2, 2.66, 31.1], [4.65, 2.68, 28.91], [3.23, 0.21, 28.9], [6.08, 0.33, 28.9], [2.57, 1.47, 26.75], [-0.27, 6.3, 26.74], [5.41, 1.47, 26.75], [4.67, 0.27, 24.54], [1.94, 5.03, 24.59], [3.28, 2.75, 24.58], [4.67, 2.7, 22.34], [3.2, 0.32, 22.45], [6.1, 0.3, 22.18], [2.57, 1.49, 20.21], [-0.29, 6.33, 20.51], [5.35, 1.55, 19.97], [0.48, 2.68, 30.98], [1.93, 0.3, 31.09], [-0.97, 5.07, 31.1], [0.48, 5.09, 28.91], [-0.95, 2.62, 28.9], [1.91, 2.74, 28.9], [-1.61, 3.88, 26.75], [-0.27, 1.48, 26.74], [1.23, 3.88, 26.75], [0.5, 2.68, 24.6], [1.87, 0.23, 24.58], [-0.97, 5.14, 24.63], [0.47, 5.1, 22.54], [-0.92, 2.53, 22.53], [1.95, 2.68, 22.46], [-1.51, 3.95, 20.61], [-0.01, 2.34, 19.08], [1.15, 3.81, 20.52]], "relaxed_positions_A": [[2.09, 1.2, 7.3], [0.0, 0.0, 8.15], [0.0, 2.41, 9.0], [2.09, 1.2, 9.86], [0.0, 0.0, 10.71], [0.0, 2.41, 11.56], [2.09, 1.2, 12.41], [-0.0, -0.0, 13.26], [0.0, 2.41, 14.11], [2.08, 1.2, 14.95], [-0.0, -0.0, 15.82], [0.0, 2.42, 16.6], [2.07, 1.2, 17.49], [0.07, 0.04, 18.36], [0.0, 4.82, 7.3], [-2.09, 3.61, 8.15], [-2.09, 6.02, 9.0], [0.0, 4.82, 9.86], [-2.09, 3.61, 10.71], [-2.09, 6.02, 11.56], [0.0, 4.82, 12.41], [-2.08, 3.61, 13.26], [-2.08, 6.02, 14.11], [0.01, 4.83, 14.99], [-2.09, 3.61, 15.79], [-2.08, 6.02, 16.61], [-0.02, 4.8, 17.71], [-2.23, 3.55, 18.15], [6.26, 1.2, 7.3], [4.17, 0.0, 8.15], [4.17, 2.41, 9.0], [6.26, 1.2, 9.86], [4.17, 0.0, 10.71], [4.17, 2.41, 11.56], [6.26, 1.2, 12.41], [4.18, -0.0, 13.27], [4.17, 2.41, 14.12], [6.27, 1.2, 14.98], [4.19, -0.0, 15.84], [4.14, 2.4, 16.62], [6.32, 1.18, 17.58], [4.21, 0.11, 18.27], [4.17, 4.82, 7.3], [2.09, 3.61, 8.15], [2.09, 6.02, 9.0], [4.17, 4.82, 9.86], [2.09, 3.61, 10.71], [2.09, 6.02, 11.56], [4.17, 4.82, 12.41], [2.09, 3.62, 13.27], [2.09, 6.02, 14.13], [4.17, 4.83, 14.98], [2.09, 3.63, 15.84], [2.1, 6.03, 16.75], [4.17, 4.89, 17.58], [2.22, 3.58, 18.32], [4.65, 5.09, 30.96], [6.1, 2.7, 31.07], [7.37, 0.25, 31.07], [0.47, 0.26, 28.88], [3.22, 5.03, 28.87], [-2.27, 5.14, 28.88], [2.56, 6.29, 26.72], [3.89, 3.88, 26.71], [-2.95, 6.28, 26.72], [4.62, 5.09, 24.53], [6.07, 2.61, 24.52], [7.39, 0.3, 24.49], [0.49, 0.28, 22.33], [3.28, 5.1, 22.16], [-2.31, 5.22, 22.41], [2.29, 6.14, 19.84], [4.03, 3.87, 19.98], [-2.19, 6.06, 19.09], [4.65, 0.27, 30.96], [1.92, 5.11, 31.07], [3.2, 2.66, 31.07], [4.65, 2.67, 28.88], [3.22, 0.21, 28.87], [6.08, 0.32, 28.88], [2.56, 1.47, 26.72], [-0.28, 6.29, 26.71], [5.4, 1.46, 26.72], [4.67, 0.25, 24.5], [1.95, 5.03, 24.53], [3.23, 2.73, 24.52], [4.63, 2.66, 22.31], [3.18, 0.23, 22.37], [6.12, 0.31, 22.15], [2.57, 1.48, 20.21], [-0.26, 6.3, 20.38], [5.31, 1.52, 19.96], [0.47, 2.68, 30.96], [1.92, 0.29, 31.07], [-0.98, 5.07, 31.07], [0.47, 5.08, 28.88], [-0.95, 2.62, 28.87], [1.9, 2.73, 28.88], [-1.61, 3.88, 26.72], [-0.28, 1.47, 26.71], [1.23, 3.87, 26.72], [0.48, 2.67, 24.54], [1.88, 0.21, 24.53], [-0.99, 5.14, 24.55], [0.49, 5.11, 22.46], [-0.97, 2.53, 22.43], [1.91, 2.7, 22.38], [-1.55, 3.9, 20.46], [-0.04, 2.32, 19.06], [1.11, 3.83, 20.4]], "largest_force_eV_per_A": 0.053}, "notes_on_the_results": {"warnings": ["The joined cell has rearranged, moving an atom of Si in TaSi₂ by 1.4 Å, and another search could end elsewhere.", "The crystals have begun to react or mix, and the values include that. These atoms have lost at least half of their shortest bonds to their own crystal, and are bonded to the other: 1 Si of TaSi₂ (from Ta to Cr) and 1 Si of TaSi₂ (from Si to Cr)."]}, "run_times": ["structure search with the learned potential PET-MAD and D3 (110 atoms): 120 s on 16 vCPUs (Intel Xeon).", "r²SCAN+rVV10 relaxation of a slab in our DFT code, 3 runs (54 to 110 atoms): 46 to 898 s each on 16 vCPUs (AMD EPYC, Intel Xeon).", "r²SCAN+rVV10 single point of a slab in our DFT code (110 atoms): 847 s on 60 vCPUs (AMD EPYC).", "r²SCAN+rVV10 single point of a slab in our DFT code (56 atoms): 248 s on 60 vCPUs (AMD EPYC).", "r²SCAN+rVV10 single point of a slab in our DFT code (54 atoms): 56 s on 16 vCPUs (AMD EPYC)."]}